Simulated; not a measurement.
{"material": "amorphous Al₅₃Si₄₇ oxide", "family": "silicate glasses and oxynitrides", "design": {"base": "Al", "second": "Si", "second_percent": 47, "third": null, "third_percent": 0, "fourth": null, "fourth_percent": 0, "nitrogen": 0}, "nominal_atomic_percent": {"Al": 19.38, "O": 63.44, "Si": 17.18}, "method": "One cell of this glass, which learned potentials quenched from the melt and DFT then relaxed. One cell's values scatter about the glass's. Springs kept the hot anions from pairing. So fast a quench leaves more disorder than a real glass has, and the composition may really crystallise or unmix. VASP then calculated the cells in r²SCAN+rVV10 at one k-point, without spin. A cell counts as relaxed if no force is over 0.15 eV/Å. A learned potential proposes how the ions follow a strain or a field, and directions in which it slides are pinned. That can leave one cell's modulus a fifth too high. The moduli are Voigt's averages, an upper bound. Neighbours are counted within 1.32 times the cation's usual distance to its three nearest anions, and their means are over the cations. The mean bond length averages each kind of bond's median. The formation energy is from the elements' crystals and molecules, whose runs had their own cutoff and k-meshes, with no correction. The electrons' responses are plain r²SCAN's. The spectrum is of independent electrons on a finer mesh, with the empty bands raised by HSE06's shift. Tauc's line is fitted where α is 30,000 to 200,000 per cm, and no gap is given where it ends well below the cells' lowest transitions. The index is at 633 nm, from ε∞ in a finite field, with that spectrum's dispersion.", "check_against_measurements": {"summary": "Against measurements on dense films and bulk glasses of oxides and oxynitrides, this method's mean error, and its root-mean-square error in a change, were: density 1% low and 5% (45 cases); Young's modulus 18% low and 21% (29 cases); index 1% high and 3% (34 cases); dielectric constant κ 3% low and 37% (76 cases); Tauc gap 13% low and 23% (31 cases, and 1 with no value). Over amorphous materials of all sorts, they were 1% high and 2% for 50 bond lengths, and 1% high and 13% for 53 coordination numbers. No formation energy or thermal conductivity was compared.", "properties": {"density": {"bar": "met", "least_change_taken_as_resolved": "12%"}, "Young's modulus": {"bar": "missed, with an error in a change of 21% (23% among films), against a bar of 11% and 64% for predicting no change", "least_change_taken_as_resolved": "26%"}, "refractive index": {"bar": "missed, with an error in a change of 4.1% among films, against a bar of 3.5% and 19% for predicting no change", "least_change_taken_as_resolved": "7%"}, "dielectric constant κ": {"bar": "missed, with an error in a change of 37% (45% among films), against a bar of 15% and 90% for predicting no change", "least_change_taken_as_resolved": "45%"}, "Tauc gap": {"bar": "missed, with an error in a change of 23%, against a bar of 9% and 39% for predicting no change", "least_change_taken_as_resolved": "26%"}, "mean bond length": {"bar": "missed, with an error in a change of 2.7% among films, against a bar of 2% and 22% for predicting no change", "least_change_taken_as_resolved": "4%"}, "mean coordination number": {"bar": "missed, with an error in a change of 13% (15% among films), against a bar of 10% and 69% for predicting no change", "least_change_taken_as_resolved": "17%"}}}, "atoms_in_the_cell": {"Al": 20, "O": 64, "Si": 17}, "density_g_per_cm3": 2.733, "youngs_modulus_gpa": 88.729, "mean_coordination": 4.243, "mean_bond_length_angstrom": 1.725, "formation_energy_ev_per_atom": -3.039, "static_dielectric_constant": 6.733, "refractive_index": 1.584, "tauc_gap_ev": 6.468, "bulk_modulus_gpa": 68.474, "shear_modulus_gpa": 34.551, "electronic_dielectric_constant": 2.478, "hse06_gap_between_levels_at_gamma_ev": 5.606, "failures": [], "structure_from_the_learned_potential": {"cubic_cell_side_angstrom": 10.776, "positions_angstrom": {"Al": [[2.764, 2.524, 4.123], [4.351, 5.422, 10.423], [2.722, 1.761, 1.236], [5.641, 5.919, 5.238], [0.146, 6.496, 5.704], [7.337, 3.375, 6.093], [9.467, 8.87, 6.975], [5.16, 8.435, 10.342], [8.909, 5.809, 7.788], [5.187, 6.986, 2.214], [6.328, 4.283, 8.628], [1.943, 8.413, 5.663], [8.494, 0.362, 1.87], [10.7, 1.776, 10.766], [7.774, 0.505, 7.211], [8.508, 0.442, 4.612], [3.165, 5.504, 4.492], [8.675, 5.598, 4.423], [6.919, 7.468, 8.58], [4.209, 3.881, 7.296]], "O": [[9.337, 5.768, 6.013], [4.798, 10.173, 3.047], [3.707, 9.054, 9.62], [3.72, 1.209, 4.593], [0.142, 8.344, 5.966], [10.184, 1.112, 1.586], [1.713, 3.385, 5.214], [0.333, 8.929, 10.752], [1.441, 9.273, 8.371], [6.704, 7.834, 2.074], [3.333, 8.429, 6.963], [6.996, 5.764, 8.018], [0.42, 2.849, 7.51], [9.222, 1.219, 7.762], [9.666, 2.839, 9.734], [9.748, 9.631, 8.516], [3.134, 0.1, 1.093], [0.135, 6.22, 7.618], [4.591, 4.429, 8.983], [7.582, 1.625, 5.704], [1.001, 7.394, 2.012], [8.195, 7.251, 4.021], [8.493, 7.596, 7.712], [5.009, 5.322, 1.404], [10.514, 6.034, 3.913], [9.329, 8.348, 1.779], [2.239, 4.686, 7.46], [2.149, 5.331, 3.11], [5.745, 7.521, 5.767], [6.83, 0.235, 8.659], [1.414, 2.747, 0.398], [5.033, 10.025, 5.716], [5.564, 10.284, 0.319], [7.973, 1.626, 2.939], [7.007, 8.673, 10.016], [4.328, 8.319, 1.275], [3.947, 3.769, 3.608], [1.705, 1.665, 2.831], [3.17, 2.459, 7.18], [8.435, 10.054, 6.062], [4.656, 6.365, 3.77], [7.061, 3.533, 9.971], [1.96, 6.657, 5.371], [5.947, 3.326, 7.181], [0.796, 4.769, 9.612], [0.316, 4.938, 1.417], [7.028, 4.877, 5.163], [5.701, 8.614, 7.996], [4.245, 5.05, 5.921], [8.977, 5.347, 9.627], [0.581, 0.558, 9.812], [0.652, 9.9, 2.476], [8.093, 0.198, 0.237], [8.794, 3.998, 3.688], [2.693, 9.521, 4.59], [10.231, 0.756, 4.204], [2.796, 5.105, 0.312], [8.108, 9.95, 3.203], [4.123, 2.757, 1.287], [2.43, 6.837, 8.888], [6.375, 3.56, 2.574], [8.654, 3.751, 7.386], [8.664, 3.601, 1.155], [5.373, 6.758, 9.978]], "Si": [[4.834, 3.855, 2.227], [8.533, 4.009, 10.364], [9.696, 2.663, 8.019], [0.275, 9.823, 9.383], [5.019, 8.653, 6.574], [1.389, 5.679, 8.433], [0.763, 5.921, 2.66], [1.374, 4.451, 0.297], [8.055, 8.273, 2.818], [4.025, 10.44, 4.488], [4.395, 9.983, 1.494], [6.966, 10.316, 10.091], [7.955, 3.236, 2.588], [2.762, 8.402, 8.569], [0.368, 0.656, 2.905], [0.136, 8.651, 1.544], [1.81, 3.21, 6.818]]}}, "structure_relaxed_by_dft": {"cubic_cell_side_angstrom": 10.743, "positions_angstrom": {"Al": [[2.753, 2.536, 4.102], [4.333, 5.415, 10.395], [2.716, 1.766, 1.225], [5.626, 5.915, 5.209], [0.137, 6.486, 5.682], [7.304, 3.362, 6.069], [9.42, 8.845, 6.953], [5.151, 8.426, 10.296], [8.878, 5.79, 7.768], [5.179, 6.972, 2.19], [6.299, 4.254, 8.604], [1.926, 8.41, 5.642], [8.475, 0.356, 1.856], [10.664, 1.771, 10.741], [7.713, 0.506, 7.168], [8.468, 0.44, 4.584], [3.156, 5.513, 4.473], [8.648, 5.567, 4.416], [6.896, 7.427, 8.581], [4.178, 3.88, 7.269]], "O": [[9.31, 5.73, 6.002], [4.818, 10.157, 3.048], [3.691, 9.036, 9.593], [3.727, 1.236, 4.574], [0.123, 8.331, 5.936], [10.154, 1.115, 1.589], [1.667, 3.328, 5.199], [0.361, 8.878, 10.712], [1.432, 9.246, 8.322], [6.7, 7.799, 2.03], [3.328, 8.409, 6.931], [6.966, 5.734, 7.997], [0.417, 2.808, 7.517], [9.167, 1.196, 7.739], [9.626, 2.822, 9.711], [9.701, 9.593, 8.501], [3.123, 0.106, 1.098], [0.138, 6.222, 7.592], [4.562, 4.423, 8.955], [7.544, 1.622, 5.675], [1.057, 7.367, 2.025], [8.147, 7.207, 4.009], [8.455, 7.569, 7.691], [5.006, 5.308, 1.394], [10.466, 6.032, 3.898], [9.334, 8.274, 1.781], [2.227, 4.658, 7.419], [2.111, 5.239, 3.129], [5.727, 7.521, 5.727], [6.774, 0.251, 8.616], [1.403, 2.749, 0.406], [5.033, 10.029, 5.724], [5.553, 10.268, 0.317], [7.946, 1.6, 2.946], [7.002, 8.661, 9.986], [4.318, 8.303, 1.274], [3.952, 3.766, 3.603], [1.707, 1.667, 2.822], [3.162, 2.436, 7.169], [8.39, 10.02, 6.034], [4.634, 6.361, 3.744], [7.033, 3.518, 9.954], [1.95, 6.657, 5.337], [5.915, 3.31, 7.156], [0.798, 4.749, 9.571], [0.286, 4.943, 1.4], [7.001, 4.858, 5.136], [5.678, 8.567, 7.988], [4.231, 5.05, 5.897], [8.95, 5.338, 9.607], [0.578, 0.554, 9.786], [0.655, 9.87, 2.467], [8.085, 0.225, 0.218], [8.794, 3.96, 3.703], [2.697, 9.514, 4.577], [10.2, 0.749, 4.206], [2.781, 5.115, 0.33], [8.096, 9.903, 3.176], [4.124, 2.752, 1.271], [2.44, 6.811, 8.854], [6.373, 3.553, 2.569], [8.614, 3.729, 7.37], [8.652, 3.574, 1.165], [5.375, 6.743, 9.954]], "Si": [[4.832, 3.846, 2.221], [8.508, 3.996, 10.346], [9.652, 2.636, 8.002], [0.273, 9.783, 9.353], [5.009, 8.639, 6.56], [1.391, 5.663, 8.395], [0.758, 5.896, 2.656], [1.362, 4.448, 0.297], [8.044, 8.229, 2.797], [4.033, 10.433, 4.482], [4.391, 9.965, 1.498], [6.948, 10.305, 10.05], [7.946, 3.212, 2.598], [2.758, 8.381, 8.532], [0.373, 0.657, 2.908], [0.168, 8.607, 1.541], [1.791, 3.168, 6.799]]}}, "run_times": ["melt and quench on the learned potential PET-MAD-S 1.6 (with VASP's single points, to correct its pressure), 6 runs (96 to 104 atoms): 4,921 to 7,424 s each on 4 vCPUs (AMD EPYC).", "r²SCAN+rVV10 relaxation in VASP, 6 runs (96 to 104 atoms): 183 to 392 s each on 16 vCPUs (AMD EPYC, Intel Xeon).", "r²SCAN response to a field in VASP, 4 runs (101 to 104 atoms): 513 to 1,303 s each on 16 vCPUs (AMD EPYC, Intel Xeon).", "r²SCAN+rVV10 force constants in VASP, 4 runs (101 to 104 atoms): 355 to 579 s each on 16 vCPUs (AMD EPYC).", "r²SCAN+rVV10 elastic constants in VASP, 6 runs (96 to 104 atoms): 469 to 1,072 s each on 16 vCPUs (AMD EPYC, Intel Xeon).", "HSE06 levels in VASP, 4 runs (101 to 104 atoms): 97 to 164 s each on 16 vCPUs (AMD EPYC, Intel Xeon).", "r²SCAN optical spectrum in VASP, 4 runs (101 to 104 atoms): 340 to 608 s each on 16 vCPUs (AMD EPYC).", "r²SCAN response to a field in VASP (again, by damped steps, as the Born charges had missed their sum rule) (104 atoms): 1,266 s on 16 vCPUs (Intel Xeon)."]}